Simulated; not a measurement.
{"formula": "PaTiO4Cl", "space_group": "C2/m", "property": "refractive index and optical absorption", "method": {"name": "r²SCAN by independent particles, moved to HSE06's gap, without excitons, local fields, phonons or spin–orbit coupling", "program": "dft", "known_error": "In our tests on 54 crystals with direct gaps over 1.2 eV, it missed the refractive index measured below the gap by 3% on average, while Abbe numbers were about a quarter too high, and absorption near the edge was often only half the measured."}, "notes": ["If p, d or f levels of Pa form a band edge, spin–orbit coupling mixes them, which can brighten a weak or forbidden transition, though not one that parity forbids. r²SCAN misplaces the f levels of Pa, so the transitions from or to them are unreliable.", "The onsets share the error of HSE06's gap. In our three tests on gaps that end in an empty f level, HSE06 without spin–orbit coupling lay 0 to 1.1 eV above the measured optical gap.", "Coordinates of k are in the reciprocal axes of the conventional cell.", "The remaining notes are on the crystal's structure and ground state.", "Few compounds of Pa have been made, so a missing competing phase is likelier than usual.", "Where empty 5f levels set the gap, that in r²SCAN can be far narrower than a hybrid functional's, and we haven't tested it against measurement.", "With spin–orbit coupling a gap in r²SCAN is usually too narrow, so it needn't be nearer the real one than the gap without."], "structure": {"cell": {"a": 10.31, "b": 6.973, "c": 6.856, "beta": 107.85}, "sites": [["Pa", "4i", 0.2399, 0, 0.1308], ["Ti", "4i", 0.3634, 0, 0.726], ["O", "4i", 0.2897, 0, 0.4532], ["O", "4i", 0.4533, 0, 0.2014], ["O", "8j", 0.2037, 0.3073, 0.1487], ["Cl", "4i", 0.0106, 0, 0.7706]], "relaxed_in": "r²SCAN", "starting_structure": "a calculated one from the Alexandria database"}, "values": {"refractive_index_at_long_wavelengths": 2.08, "electronic_permittivity": 4.31, "refractive_index_at_589_nm": 2.15, "refractive_index_at_589_nm_by_polarisation": {"along b": 2.06, "along c": 2.17, "perpendicular to the bc plane": 2.21}, "birefringence_at_long_wavelengths": 0.133, "birefringence_at_589_nm": 0.153, "abbe_number": 21, "onset_of_direct_absorption_at_1_per_μm_eV": 4.29, "onset_above_band_gap_eV": 0.29, "onset_of_direct_absorption_at_10_per_μm_eV": 4.45, "direct_absorption_at_589_nm_per_μm": 0, "efficiency_of_an_ideal_solar_cell_0.5_μm_thick_by_direct_absorption_percent": 0.0}, "ground_state": {"method": "r²SCAN", "program": "dft", "energy_above_hull_meV_per_atom": 61, "magnetic_order": "none"}, "notes_on_the_results": {"notes": ["Every transition is moved up by 1.12 eV, which makes the least direct gap 4.13 eV, as in HSE06. The band gap in HSE06 is 4.01 eV, and without phonons nothing is absorbed between the two.", "The transition across r²SCAN's least direct gap, at a point near k = (0, 0.09, 0), is forbidden or nearly so: its Kane energy 2|p|²/m is under 0.01 eV. The first transition at that point whose mean Kane energy is 1 eV or more lies 1.99 eV higher.", "The polarisations' onsets lie close together: their spread, from where one reaches 1 per μm to where all do, is 0.08 eV.", "Up to 11 eV, the mean ε₂, smoothed by 0.1 eV, has peaks of 5.0 at 5.4 eV, 4.4 at 8.1 eV, 3.9 at 9.5 eV and 3.4 at 10.6 eV.", "Spin–orbit coupling, which is left out, narrows the band gap by 0.07 eV, but hardly changes the least direct one."]}, "run_times": {"this_property": ["HSE06 single point with band energies (14 atoms, 48 k-points, bands at 6 k-points): 3.1 min on 16 vCPUs (Intel Xeon).", "r²SCAN single point with independent-particle optics (14 atoms, 72 k-points, 138 bands, k·p interpolation between the k-points): 1.9 min on 4 vCPUs (Intel Xeon).", "r²SCAN single point with independent-particle optics (14 atoms, 72 k-points, 1 k-point for the optics, 58 empty bands): 39 s on 4 vCPUs (Intel Xeon).", "Together these used 61 vCPU-minutes."]}}